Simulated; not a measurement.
{"formula": "Cs3OBr", "space_group": "P6_3/mmc", "property": "effective masses", "method": {"name": "r²SCAN+rVV10 without spin–orbit coupling or phonons, as the bare bands' conductivity masses, averaged over each edge's carriers at 300 K", "program": "The DFT code and BoltzTraP2 26.3.1", "known_error": "We have no test on bands as narrow as its holes', whose masses depend strongly on the functional, and whose real carriers often hop as small polarons, while in our tests the electrons' masses of 12 semiconductors were 8% off HSE06's."}, "notes": ["A carrier's mass is the harmonic mean over directions.", "The distance to the next band is the least at one k-point, among the states within 0.1 eV of the edge.", "The remaining notes are on the crystal's structure and ground state.", "The gap in r²SCAN+rVV10 is typically 20 to 30% too narrow, by our tests."], "values": {"electron_mass_mₑ": 0.38, "electron_masses_by_direction_mₑ": {"in the ab plane": 0.37, "along c": 0.39}, "electron_density_of_states_mass_mₑ": 0.37, "effective_density_of_conduction_states_at_300_K_per_cm3": 5.7e+18, "conduction_bottom_at": "Γ", "distance_to_the_next_conduction_band_eV": 1.0, "hole_mass_mₑ": 11, "hole_masses_by_direction_mₑ": {"in the ab plane": 11, "along c": 12}, "hole_density_of_states_mass_mₑ": 25, "effective_density_of_valence_states_at_300_K_per_cm3": 3.1e+21, "valence_top_at": "K", "distance_to_the_next_valence_band_eV": 0.0}, "structure": {"cell": {"a": 7.712, "c": 6.981}, "sites": [["Cs", "6h", 0.8382, 0.6764, 0.25], ["O", "2a", 0, 0, 0], ["Br", "2c", "1/3", "2/3", 0.25]], "relaxed_in": "r²SCAN+rVV10", "starting_structure": "a calculated one from the Materials Project"}, "ground_state": {"method": "r²SCAN+rVV10", "program": "dft", "energy_above_hull_meV_per_atom": 0, "magnetic_order": "none"}, "run_times": {"this_property": ["r²SCAN+rVV10 single point with band energies (10 atoms, 36 k-points, bands at 24 k-points): 15 s on 4 vCPUs (Intel Xeon).", "r²SCAN+rVV10 single point with band energies, 4 runs (10 atoms, 36 k-points): from 4 s (bands at 125 k-points) to 21 s (bands at 320 k-points) on 16 vCPUs, summing to 45 s.", "BoltzTraP2, band interpolation and Boltzmann transport (10 atoms, 7 bands, 160 irreducible k-points): 4 s on 4 vCPUs (AMD EPYC).", "Together these used 13 vCPU-minutes."]}}